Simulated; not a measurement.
{"material": "amorphous Al₀.₆Y₀.₄O₁.₅ on GaN", "family": "amorphous insulators on GaN and silicon carbide", "design": {"channel": "GaN", "host": "Al", "guest": "Y", "share": 0.4, "nitrogen": 0}, "what": "one cell of amorphous Al₀.₆Y₀.₄O₁.₅", "formula": "Al26Y18O66", "method": "Quenched from the melt with the learned potential PET-MAD, which also gave the vibrations, and relaxed with its cell in r²SCAN (our DFT code). The gap with vibrations is from one snapshot, so its difference from the gap at rest is noisy. A gap is at Γ. It passes over one filled level for every 20 anions, and up to as many empty ones that are spread over fewer than ten atoms. The optical permittivity is from r²SCAN in VASP.", "check_against_measurements": {"summary": "Barriers for holes were compared with 18 photoemission values from three groups, mostly of simple oxides on GaN. A change of insulator within one group's values was 0.63 eV off, against 1.03 eV for predicting no change, but among the metal oxides alone it was hardly better than predicting no change. Barriers for electrons failed the same check (1.6 eV off, no better than no change), and oxynitrides, the interface's own dipole and the other properties are unchecked.", "properties": {"barrier for holes": {"bar": "missed, with an error in a change of 0.63 eV, where 0.5 was allowed and predicting no change gives 1.03", "least_change_taken_as_resolved": "0.65 eV"}}, "failed": {"barrier for electrons": "an error in a change of 1.63 eV, against a bar of 0.50 and 1.60 for predicting no change"}}, "known_limit": "Against 12 measured cases on GaN and SiC, ten of this method's conduction edges were within about 0.8 eV, as often high as low. MgO's was about 3 eV too low, and that of an oxide of Al and Ti 1.5 eV too high. So a change in the barrier for electrons between insulators was no better than predicting none.", "caveats": ["By our own rule, a cell is partly crystallised if its cations' strongest Bragg peak is over half a perfect crystal's. Glassy ones have 0.15 to 0.4 of it, and some lie between.", "The hybrid's gaps of these glasses can miss those of real films by about 2 eV either way. Silica's is 9.9 eV against a measured 8.9 (Afanas'ev and Stesmans, 2000), and MgO's barriers on GaN are 2.3 eV for holes and 0.1 for electrons, against a measured 1.2 and 2.8 (Supardan and colleagues, 2019)."], "quench_ps": 13.8, "partly_crystallised": false, "density_g_cm3": 3.775, "optical_permittivity_zz": 3.09, "gap_ev": {"r2scan": 4.247, "hse06": 5.28, "dielectric_dependent_pbe0": 6.718, "dielectric_dependent_pbe0_with_vibrations": 6.504}, "cations": {"Al": {"anions_around": 4.038, "median_bond_angstrom": 1.763}, "Y": {"anions_around": 6.167, "median_bond_angstrom": 2.292}}, "largest_force_left_ev_angstrom": 0.062, "structure_from_learned_potential": {"lattice_angstrom": [[11.363, 0.0, 0.0], [0.0, 11.363, 0.0], [0.0, 0.0, 11.363]], "sites_fractional": [["O", 0.7525, 0.1115, 0.2846], ["Al", 0.6975, 0.3602, 0.409], ["O", 0.5986, 0.561, 0.7443], ["O", 0.7031, 0.412, 0.8883], ["Al", 0.0932, 0.79, 0.0108], ["O", 0.8708, 0.5828, 0.8719], ["Al", 0.8305, 0.7227, 0.5005], ["O", 0.0857, 0.2411, 0.5592], ["O", 0.398, 0.4172, 0.6371], ["Al", 0.3242, 0.9181, 0.4784], ["O", 0.2453, 0.0517, 0.4708], ["Y", 0.9558, 0.7458, 0.229], ["O", 0.7786, 0.2674, 0.4984], ["Y", 0.3045, 0.2791, 0.0295], ["O", 0.1443, 0.7802, 0.1558], ["O", 0.9689, 0.8038, 0.8005], ["O", 0.8487, 0.2177, 0.7922], ["Y", 0.3637, 0.0151, 0.2099], ["Al", 0.2747, 0.5829, 0.9689], ["O", 0.2261, 0.4126, 0.426], ["O", 0.1829, 0.0814, 0.1904], ["Al", 0.0603, 0.1125, 0.2937], ["Al", 0.591, 0.3275, 0.9511], ["O", 0.4442, 0.3389, 0.9044], ["Y", 0.247, 0.5063, 0.2361], ["O", 0.6563, 0.1878, 0.9371], ["O", 0.7359, 0.9831, 0.0826], ["O", 0.3519, 0.6179, 0.0992], ["Al", 0.8711, 0.6921, 0.7657], ["Al", 0.7078, 0.1585, 0.7922], ["O", 0.9403, 0.4101, 0.6858], ["O", 0.9477, 0.0748, 0.4206], ["Y", 0.5605, 0.6397, 0.4468], ["O", 0.5109, 0.804, 0.7974], ["O", 0.2113, 0.4496, 0.0274], ["Y", 0.5567, 0.0262, 0.9702], ["O", 0.4628, 0.1605, 0.1051], ["Y", 0.096, 0.8223, 0.6568], ["O", 0.3268, 0.8681, 0.327], ["Al", 0.9854, 0.5245, 0.5971], ["O", 0.1737, 0.1595, 0.9649], ["Al", 0.4482, 0.5341, 0.7188], ["Al", 0.1753, 0.1184, 0.5885], ["O", 0.971, 0.0575, 0.1777], ["O", 0.8252, 0.2493, 0.0945], ["O", 0.7958, 0.4097, 0.2971], ["O", 0.3665, 0.3431, 0.2155], ["Y", 0.5118, 0.7115, 0.1178], ["Al", 0.6145, 0.6927, 0.8257], ["O", 0.9367, 0.7809, 0.0425], ["O", 0.1044, 0.6135, 0.6279], ["O", 0.6849, 0.7623, 0.5295], ["O", 0.5742, 0.3038, 0.3345], ["Al", 0.7485, 0.5423, 0.955], ["Y", 0.4282, 0.2363, 0.7243], ["O", 0.6354, 0.6497, 0.9738], ["O", 0.5076, 0.042, 0.3288], ["O", 0.4082, 0.5491, 0.3814], ["O", 0.8173, 0.5022, 0.0841], ["O", 0.1392, 0.6558, 0.9487], ["O", 0.8308, 0.8655, 0.3275], ["O", 0.7005, 0.0052, 0.8034], ["Y", 0.6326, 0.8982, 0.6511], ["Al", 0.943, 0.922, 0.4183], ["O", 0.4887, 0.9005, 0.1046], ["O", 0.4222, 0.0751, 0.8468], ["Al", 0.5274, 0.0725, 0.4776], ["Al", 0.0936, 0.334, 0.4382], ["Al", 0.8249, 0.0987, 0.1477], ["O", 0.0666, 0.8723, 0.3463], ["O", 0.0186, 0.5347, 0.2073], ["O", 0.3637, 0.6046, 0.8377], ["O", 0.6242, 0.2545, 0.7096], ["O", 0.4649, 0.9423, 0.5476], ["O", 0.1849, 0.651, 0.3453], ["Al", 0.8806, 0.2363, 0.9481], ["Y", 0.7394, 0.4061, 0.682], ["Al", 0.7958, 0.1289, 0.4338], ["Y", 0.0365, 0.2619, 0.7491], ["O", 0.2445, 0.801, 0.5347], ["O", 0.9928, 0.339, 0.9294], ["O", 0.4171, 0.6604, 0.6247], ["Y", 0.0101, 0.5106, 0.0077], ["O", 0.7398, 0.7725, 0.7854], ["O", 0.9922, 0.4538, 0.4565], ["O", 0.9257, 0.838, 0.5453], ["O", 0.8691, 0.6375, 0.3759], ["O", 0.4566, 0.1947, 0.5343], ["Al", 0.923, 0.5006, 0.3258], ["Al", 0.0807, 0.0669, 0.0561], ["Al", 0.3729, 0.7469, 0.7527], ["Y", 0.8618, 0.9152, 0.9196], ["O", 0.9358, 0.0905, 0.9666], ["O", 0.6822, 0.0393, 0.5065], ["O", 0.1149, 0.937, 0.973], ["O", 0.2401, 0.1892, 0.7164], ["O", 0.8625, 0.6222, 0.6228], ["O", 0.6443, 0.4715, 0.5014], ["Al", 0.7595, 0.3775, 0.1502], ["Al", 0.1933, 0.7965, 0.3011], ["O", 0.1016, 0.0175, 0.6823], ["O", 0.6081, 0.3625, 0.1064], ["Al", 0.5084, 0.2809, 0.1978], ["Y", 0.6584, 0.9287, 0.268], ["Y", 0.2571, 0.6041, 0.5126], ["Y", 0.4135, 0.3602, 0.4437], ["O", 0.2559, 0.8358, 0.7794], ["Y", 0.2357, 0.0218, 0.8343], ["O", 0.0651, 0.263, 0.3087], ["O", 0.5964, 0.7358, 0.2808]]}, "structure_after_r2scan": {"lattice_angstrom": [[11.236, 0.108, 0.172], [0.108, 11.587, -0.201], [0.172, -0.201, 11.352]], "sites_fractional": [["O", 0.7472, 0.1143, 0.2863], ["Al", 0.6966, 0.358, 0.4027], ["O", 0.6009, 0.5659, 0.7396], ["O", 0.6976, 0.4166, 0.8811], ["Al", 0.0939, 0.7878, 0.0135], ["O", 0.875, 0.5846, 0.8729], ["Al", 0.8258, 0.7223, 0.5102], ["O", 0.0967, 0.2404, 0.5485], ["O", 0.4034, 0.4155, 0.6448], ["Al", 0.3304, 0.9126, 0.4751], ["O", 0.2575, 0.0474, 0.4687], ["Y", 0.9533, 0.7432, 0.2306], ["O", 0.775, 0.2698, 0.4939], ["Y", 0.3039, 0.2782, 0.0304], ["O", 0.1414, 0.7768, 0.1585], ["O", 0.9731, 0.8031, 0.801], ["O", 0.8596, 0.2084, 0.7995], ["Y", 0.3626, 0.0176, 0.2188], ["Al", 0.2768, 0.5814, 0.9709], ["O", 0.2261, 0.4151, 0.4251], ["O", 0.1766, 0.0649, 0.2075], ["Al", 0.0494, 0.1135, 0.2987], ["Al", 0.5916, 0.3312, 0.9481], ["O", 0.4432, 0.3379, 0.9069], ["Y", 0.2526, 0.5079, 0.2336], ["O", 0.651, 0.1909, 0.937], ["O", 0.7351, 0.9915, 0.0787], ["O", 0.3533, 0.6176, 0.0996], ["Al", 0.8749, 0.6928, 0.7713], ["Al", 0.7143, 0.1588, 0.7954], ["O", 0.9326, 0.4129, 0.6782], ["O", 0.9422, 0.0724, 0.423], ["Y", 0.5681, 0.6377, 0.4343], ["O", 0.5085, 0.8042, 0.7978], ["O", 0.2141, 0.4515, 0.0277], ["Y", 0.5546, 0.0324, 0.9697], ["O", 0.4612, 0.1587, 0.1105], ["Y", 0.0934, 0.8298, 0.6506], ["O", 0.3306, 0.8618, 0.3213], ["Al", 0.9815, 0.5267, 0.5946], ["O", 0.1841, 0.1465, 0.9857], ["Al", 0.4499, 0.5388, 0.7162], ["Al", 0.1837, 0.1187, 0.5859], ["O", 0.9659, 0.0591, 0.1801], ["O", 0.8298, 0.2471, 0.0905], ["O", 0.794, 0.4118, 0.2919], ["O", 0.3642, 0.3451, 0.2111], ["Y", 0.5067, 0.7193, 0.1156], ["Al", 0.6149, 0.6956, 0.8247], ["O", 0.9351, 0.7881, 0.0465], ["O", 0.0993, 0.6156, 0.6248], ["O", 0.676, 0.7584, 0.5349], ["O", 0.5716, 0.3036, 0.3316], ["Al", 0.7479, 0.5419, 0.9509], ["Y", 0.4291, 0.2374, 0.7274], ["O", 0.6337, 0.651, 0.9714], ["O", 0.5081, 0.0365, 0.3346], ["O", 0.4125, 0.5464, 0.3823], ["O", 0.8158, 0.4969, 0.0765], ["O", 0.1387, 0.6517, 0.9514], ["O", 0.8272, 0.8693, 0.324], ["O", 0.7043, 0.0078, 0.8043], ["Y", 0.6314, 0.9006, 0.6551], ["Al", 0.9337, 0.9211, 0.4215], ["O", 0.4933, 0.9061, 0.105], ["O", 0.4209, 0.0769, 0.8435], ["Al", 0.5249, 0.0703, 0.4831], ["Al", 0.0944, 0.3357, 0.4326], ["Al", 0.8214, 0.1027, 0.1481], ["O", 0.0619, 0.8615, 0.358], ["O", 0.0134, 0.5376, 0.2056], ["O", 0.365, 0.6093, 0.8397], ["O", 0.6299, 0.25, 0.7116], ["O", 0.4658, 0.9426, 0.5508], ["O", 0.1874, 0.6512, 0.3433], ["Al", 0.9051, 0.2254, 0.9505], ["Y", 0.7291, 0.4061, 0.6739], ["Al", 0.7887, 0.129, 0.4351], ["Y", 0.0338, 0.2706, 0.7356], ["O", 0.2472, 0.8007, 0.5288], ["O", 0.0075, 0.334, 0.9254], ["O", 0.4132, 0.658, 0.6254], ["Y", 0.0126, 0.5079, 0.0062], ["O", 0.7415, 0.7752, 0.7919], ["O", 0.989, 0.4552, 0.4523], ["O", 0.9105, 0.844, 0.55], ["O", 0.8595, 0.6384, 0.3799], ["O", 0.4546, 0.1967, 0.536], ["Al", 0.9184, 0.5033, 0.3256], ["Al", 0.0872, 0.0546, 0.067], ["Al", 0.3704, 0.7473, 0.7546], ["Y", 0.8611, 0.917, 0.9212], ["O", 0.9504, 0.0813, 0.9669], ["O", 0.681, 0.042, 0.512], ["O", 0.1298, 0.9285, 0.9795], ["O", 0.2367, 0.1921, 0.7192], ["O", 0.8604, 0.626, 0.6263], ["O", 0.6401, 0.4691, 0.4982], ["Al", 0.7604, 0.3773, 0.1441], ["Al", 0.1935, 0.7939, 0.3019], ["O", 0.1057, 0.02, 0.6752], ["O", 0.6081, 0.3626, 0.105], ["Al", 0.5077, 0.2825, 0.195], ["Y", 0.6573, 0.9292, 0.2589], ["Y", 0.2572, 0.6084, 0.5093], ["Y", 0.4151, 0.3634, 0.4508], ["O", 0.2518, 0.8391, 0.7729], ["Y", 0.2337, 0.0234, 0.8332], ["O", 0.0583, 0.2616, 0.3064], ["O", 0.5977, 0.7381, 0.2736]]}, "run_times": ["r²SCAN and HSE06 on the channel's crystal in our DFT code (4 atoms): 11 s on 16 vCPUs (Intel Xeon).", "melt, quench and vibrations of the glass with PET-MAD, 6 runs (110 atoms): 780 to 2,327 s each on 4 vCPUs (AMD EPYC, Intel Xeon).", "r²SCAN relaxation of the glass in our DFT code, 6 runs (110 atoms): 88 to 298 s each on 16 vCPUs (AMD EPYC, Intel Xeon).", "levels of the glass in our DFT code, once with HSE06 and twice with dielectric-dependent PBE0, 6 runs (110 atoms): 151 to 569 s each on 16 vCPUs (AMD EPYC).", "melt and quench of the insulator on the channel with PET-MAD, 10 runs (297 atoms): 624 to 1,749 s each on 16 vCPUs (AMD EPYC, Intel Xeon).", "r²SCAN relaxation of the stack in our DFT code, 10 runs (387 atoms): 371 to 1,001 s each on 16 vCPUs (AMD EPYC, Intel Xeon)."]}